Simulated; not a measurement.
{"formula": "Ca2AuSn", "space_group": "Amm2", "property": "optical response and colour of a metal", "method": {"name": "r²SCAN", "program": "dft", "known_error": "In our tests on 21 metals, its reflectance near 633 nm missed the measured one by 4 percentage points in the median, but by 19 to 28 in copper, TiN and AuAl₂, and in an earlier test by 38 in VN."}, "notes": ["The spectrum is that of independent particles, without local fields or spin–orbit coupling. The free electrons' damping isn't calculated, but taken as 0.1 eV. The transitions between bands are smeared by 0.1 eV, and their lifetimes, which would smooth peaks and dips, are left out.", "A reflectance is a flat surface's at normal incidence, and the colour is that of its mirror reflection in daylight. They and ε are means over polarisations. The film is free-standing and has that mean ε, and the sunlight is AM1.5G. The sphere is far smaller than the wavelength, and a value for a range is a mean over photon energy. The dip is the lowest clear local minimum from 390 to 750 nm, and its place is only rough.", "r²SCAN puts the filled d bands of Au too high, so any transitions from them begin too low, in a true metal by some tenths of an eV.", "The lowest plasmon is taken as the first energy at which ε₁ rises through zero with an ε₂ under 2, or under 5 if that zero is sharp. The strongest peak of energy loss can lie far higher."], "caution": "The crystal's structure or ground state is in some doubt; see the notes after the results.", "structure": {"cell": {"a": 4.806, "b": 3.844, "c": 11.728}, "sites": [["Ca", "2a", 0, 0, 0], ["Ca", "2b", 0.5, 0, 0.2935], ["Au", "2a", 0, 0, 0.727], ["Sn", "2b", 0.5, 0, 0.5721]], "relaxed_in": "r²SCAN", "starting_structure": "a calculated one from the Open Quantum Materials Database"}, "values": {"unscreened_plasma_energy_of_free_electrons_eV": 3.36, "least_unscreened_plasma_energy_over_polarisations_eV": 2.04, "polarisation_of_plasmon_and_onset": "along b", "lowest_plasmon_eV": 5.79, "interband_onset_eV": null, "reflectance_percent": {"450 nm": 49, "550 nm": 46, "633 nm": 52, "650 nm": 53}, "permittivity_at_633_nm": {"ε1": 0.69, "ε2": 16}, "dip_in_reflectance": {"wavelength_nm": 510, "reflectance_percent": 42}, "interband_ε2": {"0.5 eV": 27, "0.75 eV": 15, "1 eV": 13, "1.25 eV": 17, "1.5 eV": 17, "2 eV": 15, "3 eV": 9.5, "5 eV": 4.8}, "colour_CIELAB": {"L*": 74, "a*": 6, "b*": -2, "C*": 6}, "sunlight_absorbed_by_an_opaque_piece_percent": 46, "daylight_through_a_10_nm_film_percent": 30, "width_of_hyperbolic_range_eV": 0.48, "absorption_of_a_small_sphere_in_water_um2_per_um3": {"400 to 700 nm": 21, "700 to 1350 nm": 5.9}, "mean_interband_ε2_from_800_to_2500_nm": 16}, "ground_state": {"method": "r²SCAN", "program": "dft", "energy_above_hull_meV_per_atom": 59, "magnetic_order": "none"}, "notes_on_the_results": {"notes": ["The free electrons' plasma energy is 3.36 eV (2.0 along a, 5.0 along b and 2.1 along c). The plasmon is given for light polarised along b, where the crystal conducts best. That polarisation's ε₁ first rises through zero at 2.22 eV, but with an ε₂ of 4.6 that is too damped to count as a plasmon. With such a loss a zero counts only if its width is under a fifth of its energy, and this one's width is 0.98 eV. The lowest zero that is sharp, or has little loss, is the plasmon at 5.79 eV. By axis, the lowest plasmons are: none under 8 eV (a zero at 0.27 eV is too damped) along a, 5.79 eV (a zero at 2.22 eV is too damped) along b and none under 8 eV (a zero at 0.34 eV is too damped) along c.", "Up to 8 eV, the mean ε₂ of the transitions between bands has a local peak of 17 at 1.8 eV. For light polarised along b, the ε₂ of the transitions between bands is already over 1 at 0.3 eV, the lowest energy that is looked at, so no onset is given. A clear window, in which it stays under 1 just above the plasmon, is looked for only where the plasmon lies under 5 eV.", "At 633 nm, by axis, ε is 6.3 + 22i along a, −2.9 + 4.9i along b and −1.4 + 22i along c. Depending on the polarisation, it reflects 52% along a, 47% along b and 56% along c, a contrast of 9 points.", "Between 0.5 and 5 eV, a small sphere of it in water absorbs with its most prominent peak at 2.04 eV, where its cross-section for each volume is 21 μm² per μm³ and ε is −2.1 + 4.6i for the polarisation that absorbs most. By 5 eV that cross-section has risen further, to 77. The sphere's plasmon needs ε₁ near −3.5 and a small ε₂.", "From 0.83 eV to 1.31 eV the crystal is hyperbolic: ε₁ is negative for one polarisation and positive for another, and in both larger in size than ε₂. The loss matters least at 0.90 eV, where ε is 14 + 9.2i along a, −30 + 20i along b and 14 + 12i along c. Its lower end is set by the positive ε₁, and just beyond it ε is 10 + 11i along a. Its upper end is set by the positive ε₁, and just beyond it ε is 19 + 19i along a.", "The remaining notes are on the crystal's structure and ground state.", "Another structure of this formula, one from Alexandria in space group P4/mmm, lies 23 meV per atom below the crystal."]}, "run_times": {"this_property": ["r²SCAN single point with independent-particle optics (4 atoms, 540 k-points, 270-point k-mesh for the optics, 68 bands, k·p interpolation between the k-points): 73 s on 4 vCPUs (Intel Xeon)."]}}